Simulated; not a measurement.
{"formula": "Y3Fe7Al2", "space_group": "R-3m", "property": "plasma frequency and Fermi velocity", "method": {"name": "r²SCAN", "program": "The DFT code and BoltzTraP2 26.3.1", "known_error": "In our tests on 28 metals, its plasma frequencies missed the measured ones by 13% in the median and were mostly too high, most of all in the magnets Fe and FeSn, at 1.7 and 2.6 times the measured."}, "notes": ["BoltzTraP2 interpolated the bands from 826 irreducible k-points. The sums over the Fermi surface are at 300 K, without spin–orbit coupling. The plasma frequency is Drude's, unscreened. All electrons are taken to have one mean free path λ, which isn't calculated. Correlations that make electrons heavier are left out.", "These are the figures of the magnetic order that is given, and can change much with that order.", "The remaining notes are on the crystal's structure and ground state.", "r²SCAN puts the magnetic metals Cr, Fe and Co too low in energy beside many of their compounds, so one that has been made can seem unstable, most of all where that element is among its competing phases.", "r²SCAN can give a metal moments that are too large, or that the real one lacks, and can choose the wrong order."], "structure": {"cell": {"a": 5.226, "c": 24.727}, "sites": [["Y", "3a", 0, 0, 0], ["Y", "6c", 0, 0, 0.1411], ["Fe", "3b", 0, 0, 0.5], ["Fe", "18h", 0.1639, 0.8361, 0.4165], ["Al", "6c", 0, 0, 0.332]], "relaxed_in": "r²SCAN", "starting_structure": "a calculated one from the Alexandria database"}, "values": {"plasma_frequency_eV": 3.22, "rms_fermi_velocity_1e5_m_per_s": 3.21, "resistivity_times_mean_free_path_1e-16_ohm_m2": 18.4, "lowest_plasma_frequency_eV": 2.75, "highest_plasma_frequency_eV": 3.99, "resistivity_times_mean_free_path_along_best_axis_1e-16_ohm_m2": 15.4, "resistivity_times_mean_free_path_along_worst_axis_1e-16_ohm_m2": 20.3, "spin_polarisation_of_current_percent": 61}, "ground_state": {"method": "r²SCAN", "program": "dft", "energy_above_hull_meV_per_atom": 39, "magnetic_order": "ferromagnetic"}, "notes_on_the_results": {"notes": ["The plasma frequency is 2.75 eV in the ab plane and 3.99 along c, with a root mean square of 3.22.", "The resistivity times λ is 20.3 × 10⁻¹⁶ Ω m² in the ab plane and 15.4 along c, with a harmonic mean of 18.4.", "The mean plasma frequency is 2.88 eV for the majority spin and 1.43 eV for the minority spin, which add in squares. In these sums the two spins have 0.21 and 0.41 states per eV and atom, with root-mean-square velocities of 4.95 and 1.75 × 10⁵ m/s. With one relaxation time, the current's spin polarisation is 61%, in favour of the majority spin."]}, "run_times": {"this_property": ["r²SCAN single point with band energies, 8 runs (12 atoms, 512 k-points, spin-polarised): from 19 s (bands at 48 k-points) to 52 s (bands at 320 k-points) on 16 vCPUs (AMD EPYC), summing to 5.2 min.", "BoltzTraP2, band interpolation and Boltzmann transport, 4 runs (12 atoms): from 6 s (15 bands, 48 irreducible k-points) to 11 s (16 bands, 826 irreducible k-points) on 4 vCPUs (Intel Xeon), summing to 34 s.", "Together these used 85 vCPU-minutes."]}}